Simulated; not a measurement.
{"material": "amorphous SiO₂/largely crystalline HfO₂ with an oxide layer of 75% Sm and 25% Al", "family": "dipole layers between amorphous silica and largely crystalline hafnia", "design": {"dopant": "Sm", "codopant": "Al", "share": 25}, "added_cations_1e14_per_cm2": {"Al": 1.81, "Sm": 5.44}, "method": "Learned potentials made this structure. NEP89 quenched the two films, and PET-MAD relaxed them, and then, with every mass set to 25 u, melted the middle of the stack at 5000 K, held it at 3200 K for 4.5 ps, cooled it to 1400 K in 9 ps and then to 100 K, and relaxed it. r²SCAN in our DFT code at 500 eV (PAW, Γ point, dipole correction) then relaxed it for up to 12 steps, towards 0.12 eV/Å. Atoms tagged 0 stayed where the potentials put them, and those tagged 2 moved as one body. The undoped stacks' and crystalline oxides' values were calculated beforehand in our DFT code, with the same PAW files. A threshold shift is the vacuum step of a blank, which is the same stack with a layer of HfO₂, less this stack's. The learned potential is poor for open 4f shells, so it melted Y in place of Sm, and only the DFT relaxation tells the two apart. There Sm is trivalent, with its 4f electrons held in the core, so their levels are left out of the gap.", "check_against_measurements": "This method missed its check: for six elements, differences between mean shifts were 0.32 V off, where 0.25 was allowed and predicting no change gives 0.44. That supports a large change's direction, and not its size. The other quantities are unchecked. Measured with Al alone, in other stacks: +40 mV for each 10¹⁴/cm² (Suarez-Segovia et al., IEEE Electron Device Letters), and +0.12 V for 0.56 nm of its oxide (Zheng et al., IEEE Transactions on Electron Devices, 2022). No measured shift was compared for Sm.", "limits": "There is no silicon channel, gate metal or fixed charge, and the layer was put at the interface by hand. The potentials have no explicit long-range electrostatics. PET-MAD's energies favour large dipoles more than r²SCAN's do, so it probably exaggerates differences between layers. The slab's free faces can set its gap. The melt's height is fixed by an assumed volume for each oxide, which the added thickness mostly repeats.", "note": "This is one small glass. Its step scatters from glass to glass by 0.6 to 1.2 V, depending on the layer, so only the mean of many is a prediction. A state's shares are as our DFT code divides it among the atoms, and another division would give other shares.", "caution": "Some of these results are doubtful; see the notes after them.", "zero_of_the_shifts": "The blank only adds HfO₂ to HfO₂, which should shift nothing, yet its vacuum step lies 0.26 ± 0.05 V from that of the stack with no layer, for an unknown cause. So the zero of these shifts is unsure by about that much, and those from the blank were mostly more negative than the measured ones.", "threshold_shift_of_all_cells_V": {"mean": -0.41, "standard_error": 0.08, "cells": 128, "mean_from_the_stack_with_no_layer": -0.145}, "r2SCAN": {"vacuum_step_hafnia_less_silica_eV": -1.972, "slab_gap_eV": 3.403, "highest_filled_state_shares": {"O": 0.94, "Si": 0.01, "Hf": 0.03, "Sm": 0.02, "Al": 0.0}, "lowest_empty_state_shares": {"O": 0.45, "Si": 0.0, "Hf": 0.55, "Sm": 0.0, "Al": 0.0}, "threshold_shift_V": 0.827, "largest_force_left_eV_per_angstrom": 0.077, "dopants": {"Al": {"effective_coordination_number": 3.95, "oxygen_bond_angstrom": 1.762, "share_of_its_oxygens_on_Si": 0.14, "share_of_its_oxygens_on_Hf": 0.71}, "Sm": {"effective_coordination_number": 5.44, "oxygen_bond_angstrom": 2.338, "share_of_its_oxygens_on_Si": 0.41, "share_of_its_oxygens_on_Hf": 0.63}}, "Si_O_Si_bridges": 43, "oxygens_on_one_Si": 10, "O_O_bonds": 0}, "structure_from_the_learned_potentials": {"cell_angstrom": [10.5, 10.5, 29.0], "elements": "O O O O O O O O O Si O O Si Si O Si Si Si O O O O O O O Si O O O O O Si O O O O O O O O O O Si Si Si O Si O O O Si O O O Si Si O O Si Si Si O Si O Si Si O O Si O Si Si O Hf O O Hf Hf Hf O O Hf Hf O O O O Hf O O O O Hf Hf Hf Hf Hf O O O O Hf Hf O O O Hf O Hf O O O Hf Hf O O Hf O O Hf O Hf O O O Hf Hf O O O O O O Hf O O O O O O O O O O O Sm O Sm O Sm Al O Al O O Sm Sm O O O O O Sm O", "tags": "01101110110101000101001000100111001000011100110111111101000100000100111121112212122111121122111111222112222212221121222222121221111122122212111111111111111111111111", "positions_angstrom": [[2.528, 2.356, 7.819], [2.08, 7.009, 13.646], [9.787, 0.671, 10.582], [9.384, 2.866, 5.546], [1.925, 3.306, 14.537], [0.017, 6.609, 12.015], [9.718, 8.585, 13.622], [5.701, 1.542, 8.204], [5.189, 1.877, 10.744], [2.425, 8.472, 9.689], [9.777, 0.232, 5.816], [2.346, 5.144, 11.911], [1.121, 2.605, 8.593], [10.491, 1.985, 11.225], [4.651, 5.591, 5.276], [5.046, 5.304, 8.43], [5.757, 1.38, 6.591], [10.121, 9.776, 9.797], [10.267, 6.33, 7.631], [9.388, 3.157, 11.496], [6.161, 8.542, 7.934], [0.676, 4.146, 8.436], [0.797, 1.753, 12.608], [8.3, 8.687, 6.264], [2.06, 7.514, 8.417], [2.782, 2.344, 6.2], [3.734, 10.492, 11.968], [6.246, 7.569, 5.491], [6.214, 5.723, 7.399], [9.52, 8.651, 10.805], [2.288, 7.796, 11.206], [8.259, 4.024, 10.674], [2.756, 3.814, 5.512], [6.211, 10.37, 6.117], [7.501, 2.827, 9.848], [10.495, 1.789, 7.751], [9.468, 9.701, 8.27], [2.093, 6.323, 6.107], [4.251, 1.66, 5.978], [3.992, 8.963, 9.524], [1.176, 2.312, 10.158], [6.359, 7.717, 10.55], [6.706, 8.83, 6.437], [8.045, 3.649, 6.132], [1.625, 6.534, 12.126], [4.93, 9.635, 14.378], [3.29, 5.213, 6.095], [5.33, 6.26, 12.63], [7.625, 4.421, 16.221], [4.638, 6.594, 9.242], [4.56, 1.333, 12.111], [5.355, 4.013, 9.301], [7.296, 10.415, 15.239], [7.151, 4.988, 11.362], [1.117, 7.121, 7.146], [5.878, 0.438, 14.574], [1.428, 1.684, 5.551], [7.371, 4.934, 5.304], [9.78, 4.975, 8.398], [2.085, 2.03, 13.545], [6.162, 5.963, 5.793], [6.855, 2.518, 6.156], [9.676, 9.382, 6.699], [8.59, 4.231, 7.572], [10.389, 1.69, 6.12], [5.354, 8.046, 9.298], [3.717, 4.89, 7.625], [0.492, 8.458, 6.454], [6.633, 6.541, 11.733], [9.134, 5.125, 9.844], [5.943, 2.527, 9.486], [9.426, 7.824, 12.233], [3.662, 9.218, 23.724], [4.352, 2.778, 16.978], [0.887, 2.883, 19.327], [3.955, 6.289, 15.437], [1.913, 2.817, 23.294], [1.914, 8.066, 23.291], [5.98, 5.444, 16.147], [7.165, 6.777, 23.66], [3.475, 2.848, 19.497], [3.662, 5.402, 22.193], [5.414, 8.066, 23.292], [3.04, 1.207, 17.416], [0.281, 5.595, 20.046], [0.14, 4.741, 16.256], [5.548, 6.833, 17.564], [0.167, 0.153, 22.193], [5.481, 9.814, 17.722], [2.267, 0.614, 14.377], [0.161, 3.968, 23.717], [5.412, 9.533, 21.904], [2.2, 1.145, 19.365], [5.363, 3.328, 19.8], [5.388, 6.405, 19.426], [9.844, 9.865, 18.368], [2.03, 4.601, 19.09], [8.781, 1.272, 18.232], [0.164, 6.778, 23.66], [3.665, 1.528, 23.666], [1.914, 4.282, 21.902], [6.989, 0.585, 17.303], [1.672, 0.02, 16.332], [8.916, 9.537, 21.9], [1.916, 1.555, 21.712], [8.917, 6.808, 21.706], [8.913, 2.815, 23.286], [0.164, 9.22, 23.718], [9.476, 2.428, 19.658], [7.161, 3.966, 23.713], [5.41, 1.554, 21.706], [7.165, 1.527, 23.657], [8.883, 6.561, 19.466], [5.588, 9.413, 19.659], [5.413, 6.805, 21.708], [0.574, 1.69, 16.448], [5.412, 2.816, 23.287], [8.913, 4.285, 21.899], [8.919, 1.557, 21.704], [0.163, 5.402, 22.192], [1.916, 6.804, 21.708], [7.164, 0.15, 22.191], [10.051, 8.214, 19.475], [3.664, 3.969, 23.719], [3.741, 5.252, 20.117], [7.163, 5.402, 22.191], [3.664, 0.151, 22.197], [1.572, 9.86, 18.393], [0.14, 0.554, 20.027], [6.934, 7.76, 19.695], [5.182, 4.416, 18.079], [5.811, 1.271, 13.194], [1.916, 9.53, 21.9], [8.915, 8.068, 23.288], [7.045, 0.14, 20.122], [3.663, 6.777, 23.663], [0.164, 1.527, 23.663], [5.411, 4.283, 21.897], [6.89, 5.086, 20.094], [7.164, 9.218, 23.717], [8.943, 6.56, 17.509], [4.095, 7.971, 19.658], [2.044, 6.426, 18.147], [8.086, 9.402, 17.516], [5.474, 1.343, 15.895], [8.512, 8.443, 15.483], [8.987, 4.105, 18.714], [1.874, 7.936, 19.677], [5.908, 2.039, 18.395], [2.971, 9.149, 13.406], [9.069, 4.832, 17.059], [7.939, 7.195, 12.442], [1.13, 3.302, 16.13], [3.495, 2.456, 12.763], [6.706, 7.187, 15.343], [4.873, 8.309, 16.136], [3.838, 4.96, 13.501], [2.662, 8.748, 15.758], [4.841, 3.882, 15.376], [10.466, 9.373, 16.485], [1.265, 9.63, 9.671], [2.488, 3.878, 17.191], [1.892, 6.606, 15.944], [3.743, 0.098, 20.125]]}, "structure_after_r2SCAN": {"cell_angstrom": [10.5, 10.5, 29.0], "elements": "O O O O O O O O O Si O O Si Si O Si Si Si O O O O O O O Si O O O O O Si O O O O O O O O O O Si Si Si O Si O O O Si O O O Si Si O O Si Si Si O Si O Si Si O O Si O Si Si O Hf O O Hf Hf Hf O O Hf Hf O O O O Hf O O O O Hf Hf Hf Hf Hf O O O O Hf Hf O O O Hf O Hf O O O Hf Hf O O Hf O O Hf O Hf O O O Hf Hf O O O O O O Hf O O O O O O O O O O O Sm O Sm O Sm Al O Al O O Sm Sm O O O O O Sm O", "tags": "01101110110101000101001000100111001000011100110111111101000100000100111121112212122111121122111111222112222212221121222222121221111122122212111111111111111111111111", "positions_angstrom": [[2.528, 2.356, 7.819], [2.23, 6.748, 13.448], [9.788, 0.639, 10.588], [9.384, 2.866, 5.546], [2.007, 3.279, 14.44], [0.103, 6.472, 11.85], [10.04, 8.481, 13.475], [5.701, 1.542, 8.204], [5.238, 1.906, 10.7], [2.455, 8.507, 9.633], [9.777, 0.232, 5.816], [2.453, 5.055, 11.577], [1.121, 2.605, 8.593], [10.486, 1.967, 11.215], [4.651, 5.591, 5.276], [5.046, 5.304, 8.43], [5.757, 1.38, 6.591], [10.172, 9.782, 9.762], [10.267, 6.33, 7.631], [9.396, 3.148, 11.492], [6.161, 8.542, 7.934], [0.676, 4.146, 8.436], [0.799, 1.728, 12.591], [8.3, 8.687, 6.264], [2.06, 7.514, 8.417], [2.782, 2.344, 6.2], [3.847, 10.449, 11.826], [6.246, 7.569, 5.491], [6.214, 5.723, 7.399], [9.649, 8.585, 10.715], [2.309, 7.781, 11.119], [8.279, 4.033, 10.674], [2.756, 3.814, 5.512], [6.211, 10.37, 6.117], [7.538, 2.849, 9.82], [10.495, 1.789, 7.751], [9.468, 9.701, 8.27], [2.093, 6.323, 6.107], [4.251, 1.66, 5.978], [4.024, 8.966, 9.475], [1.167, 2.294, 10.151], [6.453, 7.762, 10.508], [6.706, 8.83, 6.437], [8.045, 3.649, 6.132], [1.714, 6.405, 11.909], [5.066, 9.636, 14.278], [3.29, 5.213, 6.095], [5.402, 6.406, 12.566], [7.752, 4.367, 16.092], [4.683, 6.587, 9.28], [4.617, 1.31, 12.028], [5.384, 4.025, 9.297], [7.442, 10.456, 15.079], [7.193, 5.012, 11.388], [1.117, 7.121, 7.146], [5.993, 0.446, 14.462], [1.428, 1.684, 5.551], [7.371, 4.934, 5.304], [9.78, 4.975, 8.398], [2.134, 1.995, 13.456], [6.162, 5.963, 5.793], [6.855, 2.518, 6.156], [9.676, 9.382, 6.699], [8.59, 4.231, 7.572], [10.389, 1.69, 6.12], [5.387, 8.047, 9.295], [3.717, 4.89, 7.625], [0.492, 8.458, 6.454], [6.733, 6.606, 11.699], [9.134, 5.14, 9.84], [5.985, 2.546, 9.453], [9.599, 7.742, 12.116], [3.838, 9.255, 23.597], [4.477, 2.789, 16.851], [1.038, 2.895, 19.191], [4.061, 6.247, 15.38], [2.089, 2.854, 23.166], [2.089, 8.103, 23.164], [6.123, 5.419, 15.956], [7.34, 6.814, 23.533], [3.635, 2.858, 19.353], [3.838, 5.439, 22.066], [5.589, 8.102, 23.165], [3.179, 1.202, 17.265], [0.463, 5.638, 19.922], [0.234, 4.682, 16.142], [5.934, 6.792, 17.424], [0.342, 0.189, 22.066], [5.669, 9.886, 17.64], [2.374, 0.582, 14.255], [0.336, 4.004, 23.59], [5.588, 9.569, 21.777], [2.362, 1.163, 19.218], [5.528, 3.36, 19.654], [5.575, 6.411, 19.261], [9.975, 9.912, 18.214], [2.201, 4.599, 18.977], [8.934, 1.315, 18.096], [0.34, 6.815, 23.533], [3.84, 1.564, 23.539], [2.089, 4.318, 21.775], [7.151, 0.642, 17.146], [1.801, 0.002, 16.191], [9.091, 9.573, 21.773], [2.091, 1.592, 21.585], [9.092, 6.844, 21.579], [9.089, 2.852, 23.159], [0.34, 9.256, 23.591], [9.632, 2.442, 19.534], [7.336, 4.003, 23.586], [5.586, 1.59, 21.579], [7.34, 1.563, 23.53], [9.026, 6.593, 19.316], [5.788, 9.444, 19.549], [5.589, 6.841, 21.581], [0.681, 1.65, 16.346], [5.587, 2.853, 23.16], [9.088, 4.321, 21.772], [9.094, 1.593, 21.577], [0.338, 5.438, 22.064], [2.091, 6.84, 21.581], [7.339, 0.187, 22.064], [10.157, 8.247, 19.3], [3.839, 4.006, 23.592], [3.919, 5.281, 19.994], [7.338, 5.438, 22.064], [3.839, 0.188, 22.07], [1.709, 9.901, 18.254], [0.297, 0.576, 19.904], [7.122, 7.768, 19.581], [5.29, 4.438, 17.947], [5.877, 1.291, 13.096], [2.092, 9.567, 21.773], [9.09, 8.105, 23.161], [7.252, 0.172, 20.005], [3.839, 6.813, 23.536], [0.339, 1.564, 23.536], [5.586, 4.32, 21.77], [7.055, 5.088, 19.969], [7.339, 9.254, 23.59], [9.096, 6.549, 17.354], [4.319, 7.986, 19.377], [2.219, 6.386, 18.017], [8.227, 9.445, 17.373], [5.6, 1.343, 15.784], [8.644, 8.399, 15.3], [9.142, 4.125, 18.605], [2.027, 7.966, 19.538], [6.077, 2.082, 18.26], [3.088, 9.018, 13.245], [9.176, 4.808, 16.941], [8.075, 7.226, 12.399], [1.238, 3.258, 16.038], [3.518, 2.406, 12.643], [6.788, 7.133, 15.118], [4.963, 8.297, 16.094], [3.918, 4.921, 13.31], [2.725, 8.71, 15.597], [4.96, 3.837, 15.238], [10.612, 9.357, 16.365], [1.32, 9.689, 9.618], [2.601, 3.858, 17.07], [1.904, 6.518, 15.791], [3.895, 0.098, 19.998]]}, "notes_on_the_results": {"known_limit": "Where our DFT code holds a lanthanide's 4f shell in the core, it uses pslibrary's PAW files with an added f projector. That projector was set by agreement with VASP, so a repeat in VASP isn't wholly independent. "}, "run_times": ["melt and quench of 2 cells with the learned potential PET-MAD, 64 runs (164 atoms): 2,030 to 4,439 s each on 4 vCPUs (AMD EPYC, Intel Xeon).", "r²SCAN relaxation in our DFT code, 128 runs (164 atoms): 111 to 1,265 s each on 16 vCPUs (AMD EPYC, Intel Xeon).", "HSE06 single point in our DFT code, 4 runs (164 atoms): 467 to 897 s each on 16 vCPUs (AMD EPYC, Intel Xeon)."]}